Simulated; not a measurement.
{"formula": "Sr2OsH6", "space_group": "Fm-3m", "property": "lattice thermal conductivity", "of": {"temperature_K": 600}, "method": {"name": "the phonons' Boltzmann equation with three-phonon, four-phonon and isotope scattering, and wave-like tunnelling between branches, on forces from r²SCAN", "program": "The DFT code, phono3py 4.13 and FourPhonon 1.3, with our own scripts for the force constants", "known_error": "In our tests near 300 K, some in PBEsol, crystals that were too anharmonic for this method or had imaginary modes came out at 0.3 to 4 times the measured value."}, "notes": ["The crystal is taken as perfectly ordered, and any mixing of its elements on one kind of site, as in a solid solution, would usually lower the conductivity, and greatly if their masses differ widely.", "Wavevectors q are in the reciprocal axes of the conventional cell.", "The values leave out spin–orbit coupling.", "The remaining notes are on the crystal's structure and ground state.", "The gap in r²SCAN is typically 20 to 30% too narrow, by our tests.", "With spin–orbit coupling a gap in r²SCAN is usually too narrow, so it needn't be nearer the real one than the gap without."], "caution": "Some of these results are doubtful; see the notes after them.", "values": {"conductivity_W_per_m_K": null}, "structure": {"cell": {"a": 7.617}, "sites": [["Sr", "8c", 0.25, 0.25, 0.25], ["Os", "4a", 0, 0, 0], ["H", "24e", 0.2263, 0, 0]], "relaxed_in": "r²SCAN", "starting_structure": "a calculated one from the Materials Project"}, "ground_state": {"method": "r²SCAN", "program": "dft", "energy_above_hull_meV_per_atom": 0, "magnetic_order": "none"}, "notes_on_the_results": {"notes": ["The conductivity isn't settled, since the calculation gives its phonons a mean width of 20.5% of their frequencies, counting none as over 100%, which is too wide for the method, whose limit is 8%. That width may be the method's error, since the crystal has stiff bonds, with phonons up to 1901 cm⁻¹, and where such bonds swing, as in a molecular ion, this method can overstate four-phonon scattering. Without four-phonon scattering, whose calculated rates are unsure once they are so high, the mean width would be 2.8%. The fitted force constants give no imaginary phonon.", "The solution itself came to 5.95 W/(m K), as a mean over directions. That and the figures below may be far off, and count as no values. In our tests, crystals that were too anharmonic mostly came out at 0.4 to 0.9 times their measured conductivities, but CuI at 4 times. The force constants were fitted to the forces in 56 randomly displaced supercells, with Born charges found by perturbation theory with r²SCAN.", "The heat capacity is 2.48 MJ/(m³ K). In displacements as large as classical thermal motion's, the cubic forces are 27% of the harmonic ones. The strongest bonds set that figure, which says little of a loosely held atom. Over all the modes, most of which carry little heat, the phonons' widths are on average 20.5% of their frequencies, and would be 2.8% without four-phonon scattering. Four-phonon collisions make 24% of the scattering of those that carry the heat.", "Half of the heat is carried by phonons below 71 cm⁻¹, and nine tenths below 123, in a spectrum that reaches 1901 and whose widest gap runs from 860 to 1581. Half is carried by free paths of over 23 nm, in modes that hold 2.3% of the heat capacity. Half is carried by phonons that are faster than 2.3 km/s, and half by those that live longer than 9.3 ps. These medians follow whichever modes still carry the heat, so more scattering can raise them.", "By frequency, in steps of 20 cm⁻¹ from zero, the shares of the heat are 6, 16, 19, 19, 17, 11 and 8%, with 4% above 140. By branch, counted from the lowest at each wavevector, the first 6 carry 18, 31, 31, 5, 5 and 4%, and the other 21 together 6%.", "These are the 8 modes with the largest shares of the heat on this mesh of 1,331 wavevectors, each with its number of equivalent wavevectors, its frequency, speed and lifetime, and their joint share: branch 3 at q = (2/11, 0, 0), ×6, 35 cm⁻¹, 4.3 km/s, 39 ps, 3.8%; branch 3 at q = (1/11, 1/11, 1/11), ×8, 28 cm⁻¹, 4.1 km/s, 26 ps, 3.3%; branch 2 at q = (2/11, 2/11, 0), ×12, 30 cm⁻¹, 2.6 km/s, 56 ps, 3.3%; branch 2 at q = (3/11, 3/11, 1/11), ×24, 45 cm⁻¹, 2.4 km/s, 33 ps, 2.8%; branch 3 at q = (3/11, 1/11, 1/11), ×24, 55 cm⁻¹, 4.0 km/s, 9.9 ps, 2.5%; branch 2 at q = (1/11, 1/11, 1/11), ×8, 18 cm⁻¹, 2.6 km/s, 50 ps, 2.4%; branch 1 at q = (1/11, 1/11, 1/11), ×8, 18 cm⁻¹, 2.6 km/s, 50 ps, 2.4%; branch 3 at q = (5/11, 3/11, 1/11), ×48, 90 cm⁻¹, 3.0 km/s, 8.4 ps, 2.2%. The modes nearest Γ also stand for the longer waves that the mesh misses, so their shares, and those of the lowest frequencies, depend on the mesh. The four-phonon rates are sampled at random, so the lifetime and share of a mode that is scattered mostly that way can be far off.", "It would be 64% higher without four-phonon scattering, 1% higher with one isotope of each element, and 2% lower by relaxation times, which treat every collision as resisting the flow. The rise without four-phonon scattering is more than those collisions' share suggests, partly since it rests on modes with little other scattering, which are sampled coarsely. Tunnelling between modes gives 7% of it, or 0.44 W/(m K), which is left out of the shares of the heat above. Our own correction for the longest sound waves, which phono3py's mesh samples poorly, gives 7% of the conductivity. In grains of 100 nm, whose walls scatter every phonon, it is 4.55 W/(m K), or 76% as much. That includes 0.44 W/(m K) of tunnelling, which was calculated again with the walls' scattering added to the modes' widths. Of the heat in those grains, tunnelling aside, half is carried below 77 cm⁻¹ and nine tenths below 128, and the lowest three branches carry 75%. Tunnelling isn't calculated again for the mean values without four-phonon scattering and with one isotope of each element, but is held at 0.44 W/(m K).", "By the fitted force constants, the lowest optical mode at Γ is 132 cm⁻¹, with 53% of its kinetic energy on Sr and 47% on Os; and the lowest mode of the waves that double the cell, at L, is 71 cm⁻¹, moving the atoms mostly across the wavevector, with 67% of its kinetic energy on Os and 31% on Sr. A mode can be low because its atoms are heavy, so these shares needn't show which atom is held most loosely.", "At 600 K its phonons are strongly damped. Heat then also shifts their frequencies, which is left out, and can change the value by a third or more. The widths and the four-phonon share may be too high, and the conductivity too low, since the crystal has stiff bonds, with phonons up to 1901 cm⁻¹, and where such bonds swing, as in a molecular ion, this method can overstate four-phonon scattering. Hydrogen's zero-point motion is large, and its effect on the force constants is left out. In our test, r²SCAN gave LiH 1.5 times its measured conductivity, and NaH 3 times a pressed pellet's.", "A separate calculation of its harmonic spectrum, by frozen waves, found no imaginary mode at its own wavevectors."]}, "run_times": {"this_property": ["Drawing of randomly displaced supercells: 1 s on 4 vCPUs (AMD EPYC).", "r²SCAN single point, 24 runs: from 6 s (45 atoms, 12 k-points) to 12 s (45 atoms, 3×3×3 k-mesh) on 16 vCPUs (AMD EPYC), summing to 3.1 min.", "r²SCAN single point, 36 runs: from 8 s (27 atoms, 18 k-points) to 17 s (36 atoms, 18 k-points) on 4 vCPUs (AMD EPYC), summing to 7.4 min.", "r²SCAN DFPT permittivity and Born charges with their ground state (9 atoms, 5×5×5 k-mesh, further k-points of its own for the field's response): 10 s on 4 vCPUs (AMD EPYC).", "phono3py and FourPhonon, phonon Boltzmann transport with three-phonon scattering and randomly sampled four-phonon processes, after a fit of force constants to given forces (9 atoms, 1,331 three-phonon q-points): 62 s on 16 vCPUs (AMD EPYC).", "Together these used 96 vCPU-minutes."]}}